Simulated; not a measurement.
{"formula": "Fe(N2H5)2(SO4)2", "space_group": "P-1", "property": "band gap and magnetic moments under pressure", "method": {"name": "r²SCAN+U+rVV10 (U = 2.5 eV on Fe), from cells of slightly less and more volume with the shape and atoms relaxed, at 0 K", "program": "dft", "known_error": "In our tests of r²SCAN on nine mostly stiff crystals without moments, the gap's dE/d ln V was on average 1.0 eV from the measured one and its dE/dP 7 meV per GPa, though a soft crystal's error per GPa can be many times that, and those tests say nothing of a magnet's slopes."}, "notes": ["Its molecules, chains or layers are only weakly bound to one another, so the modulus, and any slope per GPa, is rough.", "The remaining notes are on the crystal's structure and ground state.", "In our tests on oxides, the gap in r²SCAN with a U missed measured ones by 0.5 eV on average, and was about as often too wide as too narrow.", "r²SCAN+U+rVV10 can choose the wrong magnetic order, or give one to a crystal that really has none."], "caution": "Some of these results are doubtful; see the notes after them.", "structure": {"cell": {"a": 5.353, "b": 5.735, "c": 7.339, "alpha": 93.1, "beta": 105.19, "gamma": 99.14}, "sites": [["Fe", "1a", 0, 0, 0], ["N", "2i", 0.0661, 0.8288, 0.2617], ["N", "2i", 0.2573, 0.6737, 0.2873], ["H", "2i", 0.1053, 0.274, 0.7304], ["H", "2i", 0.1271, 0.9434, 0.3826], ["H", "2i", 0.2064, 0.5451, 0.1752], ["H", "2i", 0.2751, 0.5969, 0.4144], ["H", "2i", 0.4351, 0.7776, 0.2903], ["S", "2i", 0.3656, 0.7455, 0.7799], ["O", "2i", 0.178, 0.7244, 0.8984], ["O", "2i", 0.3052, 0.5267, 0.6477], ["O", "2i", 0.3411, 0.9534, 0.6708], ["O", "2i", 0.3618, 0.2338, 0.095]], "relaxed_in": "r²SCAN+U+rVV10 (U = 2.5 eV on Fe)", "starting_structure": "a measured one from the Crystallography Open Database"}, "values": {"gap_slope_with_pressure_meV_per_GPa": -16.9, "gap_slope_with_log_volume_eV": 0.7, "least_direct_gap_slope_with_log_volume_eV": 0.69, "log_moment_slope_with_log_volume": 0.01, "hydrostatic_bulk_modulus_GPa": 41.4}, "ground_state": {"method": "r²SCAN+U+rVV10", "program": "dft", "energy_above_hull_meV_per_atom": 88, "band_gap_eV": 3.58, "magnetic_order": "antiferromagnetic"}, "notes_on_the_results": {"notes": ["With 2% less and more volume (steps of 0.02 in ln V), and the shape and atoms relaxed, in the same magnetic order, the pressure changes by +0.86 and −0.79 GPa, which is a bulk modulus of 41.4 GPa. Each 1% of volume changes a by 0.11%, b by 0.52% and c by 0.34%, and the angles too.", "The r²SCAN+U+rVV10 gap changes by −13 meV when squeezed and by +15 meV when stretched, so dE/d ln V is 0.70 eV and dE/dP is −16.9 meV per GPa.", "The gap stays direct, so the least direct gap has nearly the same slope.", "The integral of the spin density's size, which is 0.16 μB per atom, changes by −0.02% when squeezed and by +0.02% when stretched, so d ln m/d ln V is 0.01.", "A slope of under 1 eV in the volume is within the method's error, so even its sign is unsure."]}, "run_times": {"this_property": ["r²SCAN+U+rVV10 relaxation in a fixed cell, 11 runs (50 atoms, 120 k-points, spin-polarised): from 57 s (2 steps) to 3.3 min (7 steps) on 16 vCPUs (AMD EPYC), summing to 26 min.", "r²SCAN+U+rVV10 single point with band energies, 3 runs (50 atoms, 120 k-points, bands at 77 k-points, spin-polarised): 62 s to 1.7 min each on 16 vCPUs (AMD EPYC), summing to 4.1 min.", "Together these used 8.1 vCPU-hours."]}}